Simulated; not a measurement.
{"formula": "Ba5Zn4Ga", "space_group": "P4/mmm", "property": "optical response and colour of a metal", "method": {"name": "r²SCAN", "program": "dft", "known_error": "In our tests on 21 metals, its reflectance near 633 nm missed the measured one by 4 percentage points in the median, but by 19 to 28 in copper, TiN and AuAl₂, and in an earlier test by 38 in VN."}, "notes": ["The spectrum is that of independent particles, without local fields or spin–orbit coupling. The free electrons' damping isn't calculated, but taken as 0.1 eV. The transitions between bands are smeared by 0.1 eV, and their lifetimes, which would smooth peaks and dips, are left out.", "A reflectance is a flat surface's at normal incidence, and the colour is that of its mirror reflection in daylight. They and ε are means over polarisations. The film is free-standing and has that mean ε, and the sunlight is AM1.5G. The sphere is far smaller than the wavelength, and a value for a range is a mean over photon energy. The dip is the lowest clear local minimum from 390 to 750 nm, and its place is only rough.", "The lowest plasmon is taken as the first energy at which ε₁ rises through zero with an ε₂ under 2, or under 5 if that zero is sharp. The strongest peak of energy loss can lie far higher."], "structure": {"cell": {"a": 4.072, "c": 20.402}, "sites": [["Ba", "1a", 0, 0, 0], ["Ba", "2g", 0, 0, 0.2002], ["Ba", "2g", 0, 0, 0.4014], ["Zn", "2h", 0.5, 0.5, 0.0985], ["Zn", "2h", 0.5, 0.5, 0.2996], ["Ga", "1d", 0.5, 0.5, 0.5]], "relaxed_in": "r²SCAN", "starting_structure": "a calculated one from the Alexandria database"}, "values": {"unscreened_plasma_energy_of_free_electrons_eV": 4.12, "least_unscreened_plasma_energy_over_polarisations_eV": 3.5, "polarisation_of_plasmon_and_onset": "across c", "lowest_plasmon_eV": 3.57, "interband_onset_eV": null, "width_of_clear_window_above_plasmon_eV": 0.0, "reflectance_percent": {"450 nm": 66, "550 nm": 63, "633 nm": 57, "650 nm": 56}, "permittivity_at_633_nm": {"ε1": -5.4, "ε2": 14}, "dip_in_reflectance": {"wavelength_nm": 670, "reflectance_percent": 56}, "interband_ε2": {"0.5 eV": 46, "0.75 eV": 34, "1 eV": 29, "1.25 eV": 17, "1.5 eV": 13, "2 eV": 14, "3 eV": 3.6, "5 eV": 3.0}, "plasmonic_quality_−ε1/ε2_at_633_nm": 0.39, "colour_CIELAB": {"L*": 83, "a*": -3, "b*": -2, "C*": 4}, "sunlight_absorbed_by_an_opaque_piece_percent": 35, "daylight_through_a_10_nm_film_percent": 34, "width_of_hyperbolic_range_eV": 0.0, "absorption_of_a_small_sphere_in_water_um2_per_um3": {"400 to 700 nm": 36, "700 to 1350 nm": 7.3}, "mean_interband_ε2_from_800_to_2500_nm": 27}, "ground_state": {"method": "r²SCAN", "program": "dft", "energy_above_hull_meV_per_atom": 51, "magnetic_order": "none"}, "notes_on_the_results": {"notes": ["The free electrons' plasma energy is 4.12 eV (4.4 across c and 3.5 along c). The plasmon is given for light polarised across c, where the crystal conducts best. With the transitions between bands, the lowest plasmon lies at 3.57 eV, where that polarisation's ε₁ rises through zero and ε₂, with the free electrons' part, is 2.6. With such a loss a zero counts only if its width is under a fifth of its energy, and this one's width is 0.57 eV.", "Up to 8 eV, the mean ε₂ of the transitions between bands has a local peak of 6.8 at 4.2 eV. For light polarised across c, the ε₂ of the transitions between bands is already over 1 at 0.3 eV, the lowest energy that is looked at, so no onset is given. It is over 1 at the plasmon, so no clear window, in which it would stay under 1, opens there.", "At 633 nm, depending on the polarisation, it reflects 58% across c and 55% along c, a contrast of 2 points by the unrounded values.", "Between 0.5 and 5 eV, a small sphere of it in water absorbs with its most prominent peak at 3.31 eV, where its cross-section for each volume is 121 μm² per μm³ and ε is −2.7 + 2.2i for the polarisation that absorbs most. By 5 eV that cross-section has risen further, to 159. The sphere's plasmon needs ε₁ near −3.5 and a small ε₂."]}, "run_times": {"this_property": ["r²SCAN single point with independent-particle optics (10 atoms, 256 k-points, 128-point k-mesh for the optics, 175 bands, k·p interpolation between the k-points): 2.4 min on 4 vCPUs (AMD EPYC)."]}}